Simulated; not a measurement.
{"step": "MoCp(CO)2(NO)* → Mo(cyclo[CCHCHCHCH])(CO)2(NO)* + H*", "covered_by": "NH*, 18 in the cell, or 10.8 a nm²", "abbreviations": {"Cp": "cyclopentadienyl, C5H5"}, "face": "Mo(321)", "about": "Part of a network of reactions for the thermal atomic layer deposition of Mo on itself. The slab was cut from the crystal at rev-vdW-DF2's lattice (a = 3.149 Å), and is 8.2 Å thick, with its lowest 45% of atoms held. It has narrow (110) terraces, between close-packed steps. In rev-vdW-DF2's tests of this slab with Cl, CO and an adatom, a finer k-mesh than the energies' moved an energy of adsorption by up to 0.02 eV (0.9%), a wider cell (where the site was the same) by 0.010 eV (0.5%), and more held layers by 0.007 eV (0.4%), where the percentages are of those energies' mean size.", "method": "Plane-wave PAW DFT in our DFT code. rev-vdW-DF2 made the structures and vibrations, from starts that learned potentials proposed, and r²SCAN+rVV10, optB88-vdW and RPBE are single points on those structures. optB88-vdW is close kin to rev-vdW-DF2, so their agreement shows little. RPBE has no dispersion, so it binds large fragments too weakly, to the slab and to each other. A star marks what is adsorbed. Energies are electronic, with no zero-point energy unless they say so. PET-MAD ran with D3 dispersion. The slab is Mo99, with its lowest 45 atoms held, in a cell of 1.67 nm² by 25 Å, with a dipole correction. Its k-mesh is 2×2 shifted for structures and 2×2 shifted for energies, which are extrapolated from a Gaussian smearing of 0.2 eV. Each energy had a search for lower electronic states. rev-vdW-DF2's also tested for a magnet, and the other methods have spin only where it found one. In a bond or a structure the slab's atoms are marked (s) and the layer's (l), and z is from the slab's highest atom under the layer alone. Atoms count as bonded within 1.22 times the sum of their covalent radii plus 0.1 Å, and hollows of different stacking aren't told apart. Wavenumbers are with the slab held still, so by the reduced mass the stretch of a bond to one of its atoms is too low, by up to about half where that atom is much the lighter. The layer is held still too, so the stretch of a heavy atom's bond to one of its light atoms can be several times too low. The layer's copies are spectators, and whatever the equation names is added to them. Every structure has that same count, which stay whole on the slab but are arranged anew, and its energy is taken against the layer alone, as its own search arranged it, which needn't be the lowest way. What is added can squeeze the spectators into the rest of a small cell, which can cost more than on a wide face at this coverage. Only a metal atom that is added, bare or in a complex, may bond to spectators, and not if one of its ligands is their like. Any other bond to one counts as another species, and so as another step. Whether such a layer would form, or last at a process's temperature, isn't tested here. Each reactant and product is at its lowest found, in a cell of its own with the whole layer. But MoCp(CO)2(NO)* was sought by landing the free molecule, so a lower form may lie behind a barrier. A path may pass through such a form, and the values still count from the given one.", "the_layer_alone_in_rev-vdW-DF2": {"copies_by_their_bonds": {"N to 3 Mo": 18}}, "search": "The learned potential PET-MAD began 18 scans and 40 guesses with the bonds half made, tried tops in 112 further arrangements of the spectators, and refined the lowest. Another search began from a low pose of MoCp(CO)2(NO)* that DFT had relaxed. DFT tried only the lowest few paths, and a lower one may exist. Moves between sites, of the spectators too, are taken to be faster than the step.", "known_errors": ["Against 15 barriers of small molecules on Ru, Rh, Ir and NiAl, derived from measurements (three are those of functionals that match molecular beams, one of them RPBE), the mean absolute error was 0.41 eV (46% of the mean size) in rev-vdW-DF2, 0.50 (55%) in r²SCAN+rVV10, 0.35 (39%) in optB88-vdW and 0.16 (18%) in RPBE. On average rev-vdW-DF2 put the 7 from the gas 0.56 eV (77%) too low, the 5 splittings on the surface 0.29 eV (31%) too low and the 3 recombinations 0.28 eV (22%) too high. In rev-vdW-DF2, 29 differences between them of over 0.2 eV (0.87 on average) were 58% off, and 86% had the right sign. So rev-vdW-DF2 missed our pass mark (0.2 eV and 25%, with differences under 50% off and 85% right in sign). RPBE met it. Trends between faces are barely tested. No measured case had a halogen, a precursor or a large ligand, or was on Mo or a silicide.", "In all 26 whole reactions that were checked against tabulated enthalpies (of metal halides, carbonyls and RuO₄), all four methods put the way from the gaseous precursor to the film too far uphill, by a mean 1.6 to 1.9 eV a molecule (47% to 57% of the mean size). Their spread doesn't show this error, and how it's shared among the steps is unknown.", "That check is of clean faces. Among spectators only two values were checked, water's binding among O on Ru and CO's barrier to burning among O on Rh (with 0.44 of a layer, against the measured 0.5), and the mean absolute error was 0.18 eV (20% of the mean size) in rev-vdW-DF2, 0.33 (37%) in r²SCAN+rVV10, 0.18 (21%) in optB88-vdW and 0.27 (30%) in RPBE. These are too few for a pass.", "A lower arrangement may exist. A fragment that is no step's reactant has seldom had such a start.", "Of 161 random states and tops on covered faces, a search twice as long from another seed found one lower by over 0.1 eV for 29 (18%), by 1.12 eV at most, and only a higher one for 25. It found one for 1 of the 2 that had none.", "In 14 random cases with no spin in the narrower cells, VASP's r²SCAN+rVV10 gave the saddles' heights over their two ends within 0.008 eV of this program's on average (1.0% of their mean size), and 0.04 eV at worst."], "outcome": "The top is a saddle that was converged on DFT's forces, with a negative curvature along its mode. DFT relaxations from its two sides gave the structures before and after it. Those could stop at 0.05 eV/Å, so either may be a shelf and no true minimum.", "top_above_the_reactants_eV": {"covered": {"r²SCAN+rVV10": 1.2, "optB88-vdW": 1.45, "RPBE": 1.77}, "clean": {"rev-vdW-DF2": 1.18, "r²SCAN+rVV10": 1.33, "optB88-vdW": 1.32, "RPBE": 1.38}}, "top_above_the_free_molecule_eV": {"covered": {"r²SCAN+rVV10": -0.85, "optB88-vdW": -0.4, "RPBE": 1.82, "signs": "differ, but only by RPBE's"}, "clean": {"rev-vdW-DF2": -5.13, "r²SCAN+rVV10": -5.75, "optB88-vdW": -4.75, "RPBE": -1.9}}, "rise_of_the_top_from_the_clean_face_eV": {"rev-vdW-DF2": 4.73, "r²SCAN+rVV10": 4.89, "optB88-vdW": 4.35, "RPBE": 3.72, "range": "1.17 eV, 26% of their mean size (0.54 eV without RPBE)", "signs": "agree"}, "entrance": "PET-MAD pressed the molecule through the layer onto the slab and lifted it off in several ways, and DFT relaxed only the highest point of the lowest one or two, with the height of its centre held and springs that keep its bonds from stretching far, which can raise it. A point whose layer then moved by over 0.8 Å is passed over, so the easiest way in may be lower. It lay 4.2 Å from the slab, and at -0.37 eV against the free molecule in rev-vdW-DF2. So no clear barrier over the gas was seen, but the potential may hide one further in.", "rates": {"about": "By transition-state theory, at kT/h over the highest in free energy of the top and the two sides, with no tunnelling, diffusion or count of equivalent paths. Where two fragments meet, a constant is per site, and is to be multiplied by both coverages. The adsorbate's atoms vibrate harmonically on a rigid slab, with imaginary modes and those under 50 cm⁻¹ raised to that, which understates the entropy of what is loosely bound. They leave out the layer's own vibrations and the entropy of its arrangements. The products apart have no energy here, so no rise to them is counted.", "°C": [200, 300, 400], "forward": {"rev-vdW-DF2_zero_point_change_to_the_top_eV": -0.17, "rev-vdW-DF2_prefactor_over_the_top_at_300_°C_per_s": "3.5e+12", "log10_rate_constant_per_s": {"rev-vdW-DF2": [0.9, 3.0, 4.5], "r²SCAN+rVV10": [1.6, 3.6, 5.0], "optB88-vdW": [-1.1, 1.3, 3.1], "RPBE": [-4.5, -1.5, 0.7], "range": [6.1, 5.1, 4.3], "range_without_RPBE": [2.7, 2.3, 1.9]}}, "from_the_gas": {"about": "Of an ideal gas that is trapped at every collision, and then either leaves or takes this step, on 15 sites a nm². It assumes a free way to where the path begins, which may be a ready hole in the layer, so the real chance may be orders of magnitude lower.", "collisions_per_site_and_s_at_10_Pa": [5100.0, 4700.0, 4300.0], "log10_chance_per_collision_if_the_way_in_is_free": {"rev-vdW-DF2": [-1.3, -2.1, -2.7], "r²SCAN+rVV10": [0.0, 0.0, -0.1], "optB88-vdW": [-1.3, -2.2, -2.8], "RPBE": [-24.9, -21.7, -19.4], "range": [24.9, 21.7, 19.3], "range_without_RPBE": [1.3, 2.2, 2.7]}}}, "in_rev-vdW-DF2": {"apart": {"MoCp(CO)2(NO)*": "Mo to 1 Mo; O to 1 Mo (×2); N to 1 Mo"}, "along_the_path": {"before": {"eV_against_the_top_on_the_structures_mesh": -0.67, "parting_C4–H5_Å": 1.09, "bonded": "Mo to 1 Mo; N to 2 Mo; O to 1 Mo"}, "top": {"eV_against_the_top_on_the_structures_mesh": 0.0, "parting_C4–H5_Å": 1.33, "bonded": "Mo to 1 Mo; C to 1 Mo; H to 1 Mo; N to 2 Mo; O to 1 Mo"}, "after": {"eV_against_the_top_on_the_structures_mesh": -1.15, "parting_C4–H5_Å": 2.46, "bonded": "Mo to 1 Mo; C to 1 Mo; H to 3 Mo; N to 2 Mo; O to 1 Mo"}}, "at_the_top": {"bonds_to_the_slab_Å": {"Mo1–Mo(s)": [2.96], "C4–Mo(s)": [2.36], "H5–Mo(s)": [1.81], "N16–Mo(s)": [1.96, 2.34], "O17–Mo(s)": [2.09]}, "own_bonds_Å": {"Mo1–C2": 2.32, "Mo1–C4": 2.37, "C2–C4": 1.44, "C4–H5": 1.33, "Mo1–C6": 2.42, "C4–C6": 1.44, "Mo1–C8": 2.37, "C6–C8": 1.42, "Mo1–C10": 2.33, "C2–C10": 1.42, "C8–C10": 1.43, "Mo1–C12": 1.96, "C12–O13": 1.16, "Mo1–C14": 1.93, "C14–O15": 1.19, "Mo1–N16": 2.08, "N16–O17": 1.36}, "bader_charge_e": -1.55, "bader_charges_e": {"Mo1": 1.29, "C2": -0.14, "C4": -0.36, "C6": -0.11, "C8": -0.12, "C10": -0.13, "C12": 0.82, "O13": -1.13, "C14": 0.59, "O15": -1.17, "N16": -0.61, "O17": -0.64}, "work_function_eV": {"the_layer_alone": 2.89, "with_it": 3.64}, "wavenumbers_cm-1": "783i 42 55 61 81 91 100 112 151 184 198 237 289 302 336 355 366 389 444 468 484 506 532 574 576 606 632 717 774 789 822 836 866 887 965 1013 1026 1048 1123 1160 1267 1337 1380 1388 1749 1757 1923 3101 3113 3132 3150", "to_the_nearest_spectators_Å": ["O15–H(l) 2.06", "O17–H(l) 2.19", "C14–H(l) 2.29"], "structure_Å": "Mo1 0.00 0.00 2.52; C2 2.24 0.43 2.98; H3 2.99 -0.30 2.68; C4 1.78 1.53 2.17; H5 2.37 1.20 1.03; C6 0.81 2.24 2.97; H7 0.26 3.12 2.66; C8 0.64 1.55 4.20; H9 -0.04 1.83 5.00; C10 1.54 0.43 4.22; H11 1.68 -0.26 5.04; C12 -1.33 -0.81 3.71; O13 -2.09 -1.34 4.43; C14 0.34 -1.90 2.38; O15 0.57 -3.06 2.51; N16 -1.73 0.66 1.58; O17 -3.04 0.58 1.94; Mo(s) -0.81 1.15 -0.09; Mo(s) 1.46 2.37 -0.01; Mo(s) -3.24 -0.23 0.02; H(l) -0.44 -3.69 0.83; H(l) -4.52 1.80 0.87; H(l) 1.99 -2.32 0.85"}}, "notes": ["MoCp(CO)2(NO)* is bound differently on the clean face (Mo to 5 Mo; C to 3 Mo; O to 2 Mo (×3); C to 4 Mo; N to 3 Mo), so the two faces' values are of unlike states."], "doubts": ["Some of these results are doubtful; see the notes after them."], "notes_on_the_results": {"doubts": ["MoCp(CO)2(NO)*, with the layer, moves an atom of the slab by about 0.78 Å, so it doesn't simply lie on the face as that was cut.", "In rev-vdW-DF2 3 of 5 starts of MoCp(CO)2(NO)* didn't stay as they were. The lowest of those became MoCpCN(CO)* + 2 O*, 4.88 eV below the given state, which may be short-lived.", "On PET-MAD 6 of 56 starts of MoCp(CO)2(NO)* broke up, so it may split where it reaches the slab, as most of those starts put it in a ready hole in the layer. Its state is only the lowest that stayed whole.", "On PET-MAD 11 of 64 starts of MoCp(CO)2(NO)* on the clean face broke up, so it may split as it lands. Its state is only the lowest that stayed whole."]}, "run_times": ["a search for a fragment's layers with the learned potential PET-MAD (171 atoms): 4,834 s on 16 vCPUs (Intel Xeon).", "anneals by molecular dynamics, and relaxations with a learned potential, and not DFT (135 atoms): 93 s on one shared H100.", "relaxations with a learned potential, and not DFT (135 atoms): 2 s on one shared H100.", "rev-vdW-DF2 relaxation of a slab in our DFT code, 4 runs (135 atoms): 174 to 371 s each on 16 vCPUs (AMD EPYC, Intel Xeon).", "rev-vdW-DF2 single point on a slab in our DFT code, with a search for lower electronic states, 3 runs (135 to 152 atoms): 53 to 949 s each on 16 vCPUs (AMD EPYC, Intel Xeon).", "a search for a fragment's poses with the learned potential PET-MAD (116 atoms): 891 s on 16 vCPUs (AMD EPYC).", "a search for a step's saddles with the learned potential PET-MAD, 3 runs (116 to 152 atoms): 1,132 to 4,432 s each on 16 vCPUs (AMD EPYC).", "a search for a fragment's poses among spectators with the learned potential PET-MAD (152 atoms): 2,488 s on 16 vCPUs (AMD EPYC).", "rev-vdW-DF2 search for a saddle and its ends in our DFT code, with the learned potential PET-MAD choosing the steps, 2 runs (152 atoms): 4,557 to 8,601 s each on 16 vCPUs (AMD EPYC, Intel Xeon).", "r²SCAN+rVV10 single point on a slab in our DFT code, with a search for lower electronic states, 2 runs (135 to 152 atoms): 379 to 526 s each on 16 vCPUs (Intel Xeon).", "optB88-vdW single point on a slab in our DFT code, with a search for lower electronic states, 2 runs (135 to 152 atoms): 67 to 160 s each on 16 vCPUs (AMD EPYC, Intel Xeon).", "RPBE single point on a slab in our DFT code, with a search for lower electronic states, 2 runs (135 to 152 atoms): 109 to 180 s each on 16 vCPUs (Intel Xeon).", "rev-vdW-DF2 force constants of an adsorbate by finite differences in our DFT code, 3 runs (152 atoms): 1,338 to 4,695 s each on 16 vCPUs (Intel Xeon)."]}